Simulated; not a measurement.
{"formula": "YRu2Ge3", "space_group": "Cmcm", "property": "orbital make-up of the electronic states", "method": {"name": "r²SCAN, with Löwdin's projections of the states", "program": "our DFT code", "known_error": "In our tests on 61 crystals, our DFT code and VASP agreed within 0.05 eV on a centre and 1 point on a share nine times in ten, but another choice of orbitals often changes a share by 10 to 60% of itself, and typically moves a centre by 0.1 eV, or by 0.3 for an early metal's d and 0.7 for a metal's p."}, "notes": ["Our DFT code projects the states on free atoms' orbitals, made orthogonal by Löwdin's method, and our own script averages over energy, so counts and shares are approximate.", "A shell's centre is the mean energy of the middle 80% of its filled states, over all its element's atoms, and its marks are the means around their 10% and 90% points. Its count includes its share of the bonds, so a formally empty shell has one too.", "Energies are from the Fermi level, and states are counted down to −12 eV, or −17 for Y 4d, Ge 4s and Ge 4p. A shell may have gaps between its marks, so its centre is a mean and needn't be a level. Weight in a distant band can pull a mark far out, and the centre too.", "Densities of states are of both spins, and are converged to about 5%, except beside narrow peaks and in dips. Those at the Fermi level are averaged over about 0.1 eV, so beside a steep edge they take in its tail.", "The rest of the states lies in shells that aren't named, such as most elements' outer s, or in no orbital, as between the atoms. Most metals' empty p shells aren't projected on, so their neighbours' counts and shares take in part of that weight.", "The d shell of Y is wide enough to take in part of the neighbours' states, so its weight in the filled states and at the Fermi level can be too high."], "values": {"filled_shells": {"Y 4d": {"electrons_per_atom": 2.1, "centre_eV": -2.74, "lower_mark_eV": -8.1, "upper_mark_eV": -0.5}, "Ru 4d": {"electrons_per_atom": 7.5, "centre_eV": -2.56, "lower_mark_eV": -5.5, "upper_mark_eV": -0.8}, "Ge 4s": {"electrons_per_atom": 1.4, "centre_eV": -8.76, "lower_mark_eV": -10.8, "upper_mark_eV": -3.6}, "Ge 4p": {"electrons_per_atom": 2.6, "centre_eV": -3.27, "lower_mark_eV": -6.5, "upper_mark_eV": -0.8}}, "states_at_the_fermi_level_per_eV_per_atom": 0.34, "mean_states_per_eV_per_atom_in_ranges_from_the_fermi_level": {"−1.5 to 0 eV": 0.7, "−0.3 to 0 eV": 0.4, "0 to 0.3 eV": 0.34, "0 to 1.5 eV": 0.45}, "shares_at_the_fermi_level_percent": {"Ru 4d": 38, "Ge 4p": 35, "Y 4d": 17, "Ge 4s": 5, "the rest": 5}, "states_at_the_fermi_level_per_eV_per_atom_of_its_element": {"Y 4d": 0.35, "Ru 4d": 0.38, "Ge 4s": 0.037, "Ge 4p": 0.24}}, "structure": {"cell": {"a": 4.208, "b": 12.003, "c": 8.396}, "sites": [["Y", "4c", 0, 0.1927, 0.25], ["Ru", "4a", 0, 0, 0], ["Ru", "4c", 0, 0.4726, 0.25], ["Ge", "4c", 0, 0.8732, 0.25], ["Ge", "8f", 0, 0.3833, 0.5252]], "relaxed_in": "r²SCAN", "starting_structure": "a calculated one from the Alexandria database"}, "ground_state": {"method": "r²SCAN", "program": "our DFT code", "energy_above_hull_meV_per_atom": 103, "magnetic_order": "none"}, "notes_on_the_results": {"notes": ["Within 1.5 eV of the Fermi level the density of states, per eV and atom and averaged over about 0.1 eV, is highest (1.18) at the lower end of that range. Within 1.5 eV of the Fermi level it is lowest (0.30) at +0.35 eV."]}, "run_times": {"this_property": ["Our DFT code, r²SCAN single point with density of states (12 atoms, 405 k-points, 2,312-point k-mesh for the density of states): 65 s on 16 vCPUs (Intel Xeon)."]}}